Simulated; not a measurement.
{"formula": "Pb2(CO3)(S2O3)", "space_group": "Pnma", "property": "relaxed structure and formation energy", "method": {"name": "r²SCAN", "program": "dft", "known_error": "On oxides and halides in our tests, it missed measured formation enthalpies by 0.07 eV per atom and volumes by 1% on average. Its competing phases and elements may have used any of our builds. Put on one zero, their energies agreed within 0.13 meV per atom in nine of ten, but about one magnetic run in fifty ended in another state."}, "notes": ["A learned potential took the relaxation's first steps, and DFT finished it. No distortion of lower symmetry was looked for, except any that an order of spins or orbitals brings, so the crystal may be unstable against one.", "The values with spin–orbit coupling rest on a further run, with no atom moved. All the others leave it out. In our tests on four compounds of Pb, formation energies lay 0.12 eV per atom below measured enthalpies on average without the coupling, and 0.03 below with it.", "The hull is built from a list of measured and predicted phases of these elements, in the same method. Most of those were relaxed by a learned potential and then loosely by DFT, which in a few left the potential's cell as it was.", "Without spin–orbit coupling, which lowers free atoms of Tl, Pb, Bi and Po, the cohesive energy is too high.", "A label such as S1 counts that element's sites, in the structure's order.", "Our list of phases has no other structure of this formula, so none was compared.", "The gap in r²SCAN is typically 20 to 30% too narrow, by our tests.", "With spin–orbit coupling a gap in r²SCAN is usually too narrow, so it needn't be nearer the real one than the gap without."], "caution": "Some of these results are doubtful; see the notes after them.", "values": {"formation_energy_eV_per_atom": -1.326, "energy_above_hull_meV_per_atom": 33, "cohesive_energy_eV_per_atom": 4.62, "band_gap_eV": 3.17, "gap_is_direct": false, "least_direct_gap_eV": 3.47, "density_g_per_cm3": 5.89, "volume_Å3_per_atom": 15.04, "magnetic_order": "none", "formation_energy_with_spin_orbit_eV_per_atom": -1.262, "band_gap_with_spin_orbit_eV": 2.71, "least_direct_gap_with_spin_orbit_eV": 2.97, "dimensions_of_bonding": 3, "is_polar": false, "nearest_neighbours_Å": {"C–O": 1.28, "S–O": 1.47, "S–S": 2.03, "Pb–O": 2.42}, "neighbours": {"Pb": "6 O at 2.42 to 2.79 Å and 2 S at 3.24 and 3.33 Å [1 more O at 3.23 Å]", "C": "3 O (2 at 1.28 and 1 at 1.29 Å)", "S1": "3 O (2 at 1.47 and 1 at 1.48 Å) and 1 S at 2.03 Å", "S2": "1 S at 2.03 Å and 4 Pb (2 at 3.24 and 2 at 3.33 Å)", "O1 and O3": "1 S at 1.47 to 1.48 Å and 2 Pb at 2.66 to 2.79 Å", "O2 and O4": "1 C at 1.28 to 1.29 Å and 2 Pb at 2.42 to 2.60 Å"}, "shortest_distances_of_other_pairs_Å": {"Pb–C": 3.24}, "lowest_mixture_of_other_formulas": [{"formula": "PbSO4", "space_group": "Pnma", "share_of_atoms": 0.818, "formation_energy_eV_per_atom": -1.587}, {"formula": "PbS", "space_group": "Fm-3m", "share_of_atoms": 0.091, "formation_energy_eV_per_atom": -0.666, "structure_is_from": "the Materials Project"}, {"formula": "C", "share_of_atoms": 0.091}], "energy_above_that_mixture_meV_per_atom": 33}, "measured": ["Measured at an unlisted temperature: a = 16.326 Å, b = 8.773 Å and c = 4.583 Å (Bindi et al., Mineralogical Magazine, 2011; COD 9014736). The relaxed volume is 0.8% larger. In the measured cell, the relaxed fractional coordinates put every atom within 0.04 Å of its measured place.", "Measured: density 5.947 g/cm³ (fassinaite, calculated from lattice parameters, X-ray).", "Measured: volume 14.94 Å³/atom (diffraction).", "Measured: volume 14.92 Å³/atom (diffraction).", "Measured: volume 14.89 Å³/atom (diffraction)."], "structure": {"cell": {"a": 16.372, "b": 8.775, "c": 4.606}, "sites": [["Pb", "8d", 0.1361, 0.0133, 0.0874], ["C", "4c", 0.2121, 0.25, 0.6208], ["S", "4c", 0.0032, 0.25, 0.5751], ["S", "4c", 0.3862, 0.25, 0.0735], ["O", "4c", 0.0612, 0.25, 0.3283], ["O", "4c", 0.1861, 0.25, 0.8863], ["O", "8d", 0.014, 0.1105, 0.7494], ["O", "8d", 0.2248, 0.1213, 0.4962]], "relaxed_in": "r²SCAN", "before_relaxation": {"source": "a measured one from the Crystallography Open Database", "space_group": "Pnma", "cell": {"a": 16.326, "b": 8.773, "c": 4.583}, "sites": [["Pb", "8d", 0.136, 0.013, 0.0842], ["C", "4c", 0.2115, 0.25, 0.627], ["S", "4c", 0.003, 0.25, 0.5734], ["S", "4c", 0.3853, 0.25, 0.0724], ["O", "4c", 0.0604, 0.25, 0.327], ["O", "4c", 0.1872, 0.25, 0.894], ["O", "8d", 0.0138, 0.111, 0.752], ["O", "8d", 0.2242, 0.1203, 0.502]]}}, "notes_on_the_results": {"notes": ["Through its 6 O, Pb shares edges with 2 Pb, and corners with 2 Pb (Pb–O–Pb 117°), 3 C and 3 S. Through its 3 O, C shares corners with 6 Pb. Through its 3 O, S1 shares corners with 6 Pb.", "The formation energy is relative to fcc Pb, graphite, orthorhombic S₈ and O₂ molecules.", "The relaxed crystal is itself among the listed phases, one from the Materials Project, and the Materials Project or the COD lists a sample in its space group.", "No moments survive from a start with parallel spins.", "The band gap is indirect, from Γ to the zone-boundary point k = (0, 0, 0.5). The least direct gap lies at Γ. Here k is in the reciprocal axes of the conventional cell.", "Its band edges weren't searched for again with spin–orbit coupling, so its gap with that may be too wide."]}, "run_times": {"relaxation_and_ground_state": ["The learned potential PET-MAD, first guess at the structure, which DFT may not use (44 atoms): 14 s on 4 vCPUs (AMD EPYC).", "r²SCAN single point (44 atoms, 16 k-points, spin-polarised): 16 s on 16 vCPUs (AMD EPYC).", "r²SCAN single point (44 atoms, 12 k-points): 18 s on 4 vCPUs (AMD EPYC).", "r²SCAN relaxation, 2 runs (44 atoms): 28 s (16 k-points, 9 steps) and 30 s (64 k-points, 2 steps) on 16 vCPUs (AMD EPYC).", "r²SCAN single point with band energies, 2 runs (44 atoms, 16 k-points): 18 s (bands at 32 k-points) and 18 s (bands at 21 k-points) on 16 vCPUs (AMD EPYC).", "r²SCAN+SOC single point with band energies (44 atoms, 12 k-points, bands at 13 k-points): 33 s on 16 vCPUs (AMD EPYC).", "Together these used 40 vCPU-minutes."]}}